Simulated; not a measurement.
{"formula": "Hf5Ti", "space_group": "P-62m", "property": "Bader charges", "method": {"name": "r²SCAN, with Bader's analysis of the density", "program": "our DFT code", "known_error": "In our tests on over 100 crystals, our DFT code's and VASP's mean charges of an element differed by 0.01 e in the median, and by about 0.3 e at most, in perchlorates, where our DFT code's match a calculation with all the electrons."}, "notes": ["Sites are numbered by element in the order of the structure's list, and are given only where an element's atoms differ by 0.05 e or more.", "A Bader charge is not an oxidation state: in a salt it's usually smaller, and in an alloy it also counts how the atoms share the space.", "Our own script averages the atoms' charges, and gives any maximum of the density on a bond between two like atoms of a non-metal or metalloid to those atoms.", "Electrons between the atoms, as in an electride, count as an atom's unless the density has a maximum there.", "The values leave out spin–orbit coupling."], "structure": {"cell": {"a": 5.476, "c": 4.974}, "sites": [["Hf", "2c", "1/3", "2/3", 0], ["Hf", "3g", 0.3242, 0, 0.5], ["Ti", "1a", 0, 0, 0]], "relaxed_in": "r²SCAN", "starting_structure": "a calculated one from the Open Quantum Materials Database"}, "values": {"mean_charges_e": {"Hf": -0.12, "Ti": 0.63}, "charges_of_unlike_sites_e": {"Hf1": -0.17, "Hf2": -0.09}, "mean_basin_volumes_Å3": {"Hf": 22.8, "Ti": 15.0}, "electrons_outside_the_atoms_per_formula_unit": 0.02}, "ground_state": {"method": "r²SCAN", "program": "our DFT code", "energy_above_hull_meV_per_atom": 26, "magnetic_order": "none"}, "notes_on_the_results": {"notes": ["The density has maxima away from the nuclei, whose 0.02 electrons per formula unit belong to no atom."]}, "run_times": {"this_property": ["Our DFT code, r²SCAN single point with Bader charges (6 atoms, 810 k-points): 46 s on 4 vCPUs (AMD EPYC)."]}}